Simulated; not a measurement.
{"formula": "Na4Ga3Ge3O12I", "space_group": "P-43n", "property": "infrared spectrum", "method": {"name": "r²SCAN, from the harmonic vibrations at Γ and the Born charges", "program": "dft", "known_error": "In our tests of r²SCAN on 200 measured infrared and Raman lines of 41 crystals, half of the frequencies were within 1.6% and nine in ten within 7%, soft ones worst, but no intensity was compared with a measurement."}, "notes": ["By symmetry, the optical modes are 4A1 + 10E, seen in Raman spectra alone; 18T2, seen in both Raman and infrared spectra; and 6A2 + 17T1, seen in neither.", "Only a few kinds of bond are examined in naming a mode's motion, so it may also stretch others.", "The lines are at their harmonic, transverse frequencies. Stability away from Γ wasn't calculated. Intensities are areas, averaged over directions and for a mole of the formula as it's written. A relative one has the largest as 100, and is null where symmetry forbids the line. Only the main shares of the kinetic energy are given.", "The values leave out spin–orbit coupling.", "The remaining notes are on the crystal's structure and ground state.", "The gap in r²SCAN is typically 20 to 30% too narrow, by our tests.", "With spin–orbit coupling a gap in r²SCAN is usually too narrow, so it needn't be nearer the real one than the gap without."], "caution": "The crystal's structure or ground state is in some doubt; see the notes after the results.", "values": {"infrared_active_lines": 18, "strongest_line_cm-1": 789, "its_intensity_km_per_mol": 4539, "total_intensity_km_per_mol": 10767, "highest_polar_longitudinal_frequency_cm-1": 858, "lines": [{"frequency_cm-1": 38, "symmetry": "T1", "relative_intensity": null, "raman_active": false, "kinetic_energy": "I 86%"}, {"frequency_cm-1": 50, "symmetry": "T2", "relative_intensity": 0, "raman_active": true, "kinetic_energy": "I 74%"}, {"frequency_cm-1": 72, "symmetry": "T1", "relative_intensity": null, "raman_active": false, "kinetic_energy": "O 36%, Ga 25%, Ge 20%"}, {"frequency_cm-1": 83, "symmetry": "T2", "relative_intensity": 0, "raman_active": true, "kinetic_energy": "O 38%, Ga 35%, Ge 23%"}, {"frequency_cm-1": 95, "symmetry": "T1", "relative_intensity": null, "raman_active": false, "kinetic_energy": "O 50%, Na 22%"}, {"frequency_cm-1": 96, "symmetry": "T2", "relative_intensity": 2, "raman_active": true, "kinetic_energy": "O 62%, Ge 20%"}, {"frequency_cm-1": 107, "symmetry": "E", "relative_intensity": null, "raman_active": true, "kinetic_energy": "O 36%, Ga 28%, Ge 19%"}, {"frequency_cm-1": 111, "symmetry": "A2", "relative_intensity": null, "raman_active": false, "kinetic_energy": "Ga 46%, Ge 42%"}, {"frequency_cm-1": 121, "symmetry": "T2", "relative_intensity": 0, "raman_active": true, "kinetic_energy": "Ge 32%, Ga 31%, Na 19%"}, {"frequency_cm-1": 139, "symmetry": "T1", "relative_intensity": null, "raman_active": false, "kinetic_energy": "Na 35%, O 23%, Ga 17%"}, {"frequency_cm-1": 150, "symmetry": "T1", "relative_intensity": null, "raman_active": false, "kinetic_energy": "O 39%, Ge 31%, Na 18%"}, {"frequency_cm-1": 161, "symmetry": "A1", "relative_intensity": null, "raman_active": true, "kinetic_energy": "Na 80%, O 20%"}, {"frequency_cm-1": 165, "symmetry": "T2", "relative_intensity": 0, "raman_active": true, "kinetic_energy": "Na 82%"}, {"frequency_cm-1": 171, "symmetry": "T1", "relative_intensity": null, "raman_active": false, "kinetic_energy": "Na 53%, O 46%"}, {"frequency_cm-1": 185, "symmetry": "A2", "relative_intensity": null, "raman_active": false, "kinetic_energy": "Na 85%"}, {"frequency_cm-1": 187, "symmetry": "E", "relative_intensity": null, "raman_active": true, "kinetic_energy": "Na 85%"}, {"frequency_cm-1": 187, "symmetry": "T1", "relative_intensity": null, "raman_active": false, "kinetic_energy": "O 41%, Na 28%, Ga 23%"}, {"frequency_cm-1": 187, "symmetry": "T2", "relative_intensity": 3, "raman_active": true, "kinetic_energy": "Na 48%, O 32%"}, {"frequency_cm-1": 200, "symmetry": "T2", "relative_intensity": 5, "raman_active": true, "kinetic_energy": "Na 51%, O 26%, Ga 20%"}, {"frequency_cm-1": 202, "symmetry": "T1", "relative_intensity": null, "raman_active": false, "kinetic_energy": "O 56%, Ga 20%"}, {"frequency_cm-1": 217, "symmetry": "E", "relative_intensity": null, "raman_active": true, "kinetic_energy": "O 51%, Ge 25%, Na 20%"}, {"frequency_cm-1": 225, "symmetry": "T1", "relative_intensity": null, "raman_active": false, "kinetic_energy": "O 49%, Na 33%"}, {"frequency_cm-1": 226, "symmetry": "E", "relative_intensity": null, "raman_active": true, "kinetic_energy": "Na 67%, O 22%"}, {"frequency_cm-1": 228, "symmetry": "A1", "relative_intensity": null, "raman_active": true, "kinetic_energy": "O 82%, Na 18%"}, {"frequency_cm-1": 229, "symmetry": "T2", "relative_intensity": 9, "raman_active": true, "kinetic_energy": "O 52%, Na 26%, Ga 16%"}, {"frequency_cm-1": 249, "symmetry": "T2", "relative_intensity": 2, "raman_active": true, "kinetic_energy": "O 69%, Ga 21%"}, {"frequency_cm-1": 269, "symmetry": "A2", "relative_intensity": null, "raman_active": false, "kinetic_energy": "O 49%, Ga 21%, Ge 16%"}, {"frequency_cm-1": 272, "symmetry": "E", "relative_intensity": null, "raman_active": true, "kinetic_energy": "O 66%, Ga 28%"}, {"frequency_cm-1": 274, "symmetry": "T1", "relative_intensity": null, "raman_active": false, "kinetic_energy": "Na 37%, O 26%, Ge 22%"}, {"frequency_cm-1": 280, "symmetry": "T2", "relative_intensity": 22, "raman_active": true, "kinetic_energy": "O 40%, Ga 28%, Ge 25%"}, {"frequency_cm-1": 296, "symmetry": "T2", "relative_intensity": 1, "raman_active": true, "kinetic_energy": "O 32%, Ge 31%, Ga 20%"}, {"frequency_cm-1": 306, "symmetry": "T1", "relative_intensity": null, "raman_active": false, "kinetic_energy": "O 37%, Na 28%, Ge 18%"}, {"frequency_cm-1": 307, "symmetry": "T2", "relative_intensity": 4, "raman_active": true, "kinetic_energy": "Ge 43%, Ga 23%, O 22%"}, {"frequency_cm-1": 351, "symmetry": "E", "relative_intensity": null, "raman_active": true, "kinetic_energy": "O 52%, Ge 30%"}, {"frequency_cm-1": 377, "symmetry": "A2", "relative_intensity": null, "raman_active": false, "kinetic_energy": "O 57%, Ge 25%, Ga 18%"}, {"frequency_cm-1": 456, "symmetry": "A1", "relative_intensity": null, "raman_active": true, "kinetic_energy": "O 99%"}, {"frequency_cm-1": 461, "symmetry": "E", "relative_intensity": null, "raman_active": true, "kinetic_energy": "O 93%"}, {"frequency_cm-1": 463, "symmetry": "T1", "relative_intensity": null, "raman_active": false, "kinetic_energy": "O 78%, Ga 18%"}, {"frequency_cm-1": 494, "symmetry": "T1", "relative_intensity": null, "raman_active": false, "kinetic_energy": "O 76%, Ge 19%"}, {"frequency_cm-1": 496, "symmetry": "E", "relative_intensity": null, "raman_active": true, "kinetic_energy": "O 89%"}, {"frequency_cm-1": 506, "symmetry": "T2", "relative_intensity": 9, "raman_active": true, "kinetic_energy": "O 74%, Ga 16%"}, {"frequency_cm-1": 522, "symmetry": "T2", "relative_intensity": 34, "raman_active": true, "kinetic_energy": "O 66%, Ge 19%"}, {"frequency_cm-1": 524, "symmetry": "A2", "relative_intensity": null, "raman_active": false, "kinetic_energy": "O 83%"}, {"frequency_cm-1": 543, "symmetry": "T2", "relative_intensity": 8, "raman_active": true, "kinetic_energy": "O 70%, Ge 15%"}, {"frequency_cm-1": 545, "symmetry": "T1", "relative_intensity": null, "raman_active": false, "kinetic_energy": "O 68%, Ga 16%, Ge 16%"}, {"frequency_cm-1": 763, "symmetry": "A2", "relative_intensity": null, "raman_active": false, "kinetic_energy": "O 87%", "motion": "stretches Ge–O and Ga–O"}, {"frequency_cm-1": 784, "symmetry": "T2", "relative_intensity": 35, "raman_active": true, "kinetic_energy": "O 88%", "motion": "stretches Ge–O and Ga–O"}, {"frequency_cm-1": 789, "symmetry": "T2", "relative_intensity": 100, "raman_active": true, "kinetic_energy": "O 88%", "motion": "stretches Ge–O and Ga–O"}, {"frequency_cm-1": 804, "symmetry": "T1", "relative_intensity": null, "raman_active": false, "kinetic_energy": "O 88%", "motion": "stretches Ge–O and Ga–O"}, {"frequency_cm-1": 804, "symmetry": "T2", "relative_intensity": 1, "raman_active": true, "kinetic_energy": "O 88%", "motion": "stretches Ge–O and Ga–O"}, {"frequency_cm-1": 862, "symmetry": "E", "relative_intensity": null, "raman_active": true, "kinetic_energy": "O 91%", "motion": "stretches Ge–O and Ga–O"}, {"frequency_cm-1": 876, "symmetry": "T1", "relative_intensity": null, "raman_active": false, "kinetic_energy": "O 95%", "motion": "stretches Ga–O and Ge–O"}, {"frequency_cm-1": 876, "symmetry": "A1", "relative_intensity": null, "raman_active": true, "kinetic_energy": "O 100%", "motion": "stretches Ge–O and Ga–O"}, {"frequency_cm-1": 879, "symmetry": "E", "relative_intensity": null, "raman_active": true, "kinetic_energy": "O 95%", "motion": "stretches Ge–O and Ga–O"}, {"frequency_cm-1": 891, "symmetry": "T1", "relative_intensity": null, "raman_active": false, "kinetic_energy": "O 89%", "motion": "stretches Ge–O and Ga–O"}]}, "structure": {"cell": {"a": 9.261}, "sites": [["Na", "8e", 0.1888, 0.1888, 0.1888], ["Ga", "6c", 0.25, 0.5, 0], ["Ge", "6d", 0.25, 0, 0.5], ["O", "24i", 0.0729, 0.3584, 0.6484], ["I", "2a", 0, 0, 0]], "relaxed_in": "r²SCAN", "starting_structure": "a calculated one from the Materials Cloud three-dimensional crystals database, as copied in the data set Massive Atomic Diversity"}, "ground_state": {"method": "r²SCAN", "program": "dft", "energy_above_hull_meV_per_atom": 0, "magnetic_order": "none"}, "notes_on_the_results": {"notes": ["The Born charges, as means over directions and each element's atoms, are 1.04 for Na, 2.82 for Ga, 3.17 for Ge, −1.77 for O and −0.93 for I. A line's dipole needn't follow from the mean Born charges, since their principal values run from −2.76 to −1.20 for O. A flat surface's strongest phonon polariton, at which the permittivity is −1, lies at 838 cm⁻¹.", "The remaining notes are on the crystal's structure and ground state.", "The ground state's band edges weren't searched for again with spin–orbit coupling, so its gap with that may be too wide."]}, "run_times": {"this_property": ["r²SCAN DFPT Γ-point phonons, permittivity and Born charges with their ground state (46 atoms, 3×3×3 k-mesh, further k-points of its own for the field's response): 1.8 min on 16 vCPUs (AMD EPYC)."]}}